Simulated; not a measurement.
{"step": "AlCl* → Al* + Cl*", "covered_by": "AlCl*, 5 in the cell, or 4.9 a nm²", "face": "RhAl(110)", "about": "Part of a network of reactions for the thermal atomic layer deposition of RhAl on itself. The slab was cut from the crystal at rev-vdW-DF2's lattice (a = 2.990 Å), and is 6.4 Å thick, with its lowest 50% of atoms held and Al and Rh outermost. In rev-vdW-DF2 it had the lowest surface energy of 8 endings of 5 low-index faces that aren't polar, each in its smallest cell, at chemical potentials midway between those of the film's equilibria with its two neighbouring solids. In rev-vdW-DF2's tests of this slab with Cl, CO and an adatom, a finer k-mesh than the energies' moved an energy of adsorption by up to 0.04 eV (2.3%), a wider cell (where the site was the same) by 0.009 eV (0.5%), and more held layers by 0.06 eV (3.7%), where the percentages are of those energies' mean size.", "method": "Plane-wave PAW DFT in our DFT code. rev-vdW-DF2 made the structures and vibrations, from starts that learned potentials proposed, and r²SCAN+rVV10, optB88-vdW and RPBE are single points on those structures. optB88-vdW is close kin to rev-vdW-DF2, so their agreement shows little. RPBE has no dispersion, so it binds large fragments too weakly, to the slab and to each other. A star marks what is adsorbed. Energies are electronic, with no zero-point energy unless they say so. PET-MAD ran with D3 dispersion. The slab is Al32Rh32, with its lowest 32 atoms held, in a cell of 1.01 nm² by 22.5 Å, with a dipole correction. Its k-mesh is 2×2 shifted for structures and 3×3 for energies, which are extrapolated from a Gaussian smearing of 0.2 eV. Each energy had a search for lower electronic states. rev-vdW-DF2's also tested for a magnet, and the other methods have spin only where it found one. In a bond or a structure the slab's atoms are marked (s) and the layer's (l), and z is from the slab's highest atom under the layer alone. Atoms count as bonded within 1.22 times the sum of their covalent radii plus 0.1 Å, and hollows of different stacking aren't told apart. Wavenumbers are with the slab held still, so by the reduced mass the stretch of a bond to one of its atoms is too low, by up to about half where that atom is much the lighter. The layer is held still too, so the stretch of a heavy atom's bond to one of its light atoms can be several times too low. The layer's copies are spectators, and whatever the equation names is added to them. Every structure has that same count, which stay whole on the slab but are arranged anew, and its energy is taken against the layer alone, as its own search arranged it, which needn't be the lowest way. What is added can squeeze the spectators into the rest of a small cell, which can cost more than on a wide face at this coverage. Only a metal atom that is added, bare or in a complex, may bond to spectators, and not if one of its ligands is their like. Any other bond to one counts as another species, and so as another step. Whether such a layer would form, or last at a process's temperature, isn't tested here. Each reactant and product is at its lowest found, in a cell of its own with the whole layer.", "the_layer_alone_in_rev-vdW-DF2": {"copies_by_their_bonds": {"Al to 2 Al and 2 Rh": 5}, "contacts_of_bonding_length_between_copies": {"Al–Cl": 1, "Al–Al": 1}}, "search": "The learned potential PET-MAD began 18 scans and 40 guesses with the bonds half made, tried tops in 80 further arrangements of the spectators, and refined the lowest. DFT tried 2 of its lowest paths, and a lower one may exist. Moves between sites, of the spectators too, are taken to be faster than the step.", "known_errors": ["Against 15 barriers of small molecules on Ru, Rh, Ir and NiAl, derived from measurements (three are those of functionals that match molecular beams, one of them RPBE), the mean absolute error was 0.41 eV (46% of the mean size) in rev-vdW-DF2, 0.50 (55%) in r²SCAN+rVV10, 0.35 (39%) in optB88-vdW and 0.16 (18%) in RPBE. On average rev-vdW-DF2 put the 7 from the gas 0.56 eV (77%) too low, the 5 splittings on the surface 0.29 eV (31%) too low and the 3 recombinations 0.28 eV (22%) too high. In rev-vdW-DF2, 29 differences between them of over 0.2 eV (0.87 on average) were 58% off, and 86% had the right sign. So rev-vdW-DF2 missed our pass mark (0.2 eV and 25%, with differences under 50% off and 85% right in sign). RPBE met it. Trends between faces are barely tested. No measured case had a halogen, a precursor or a large ligand, or was on Mo or a silicide.", "In all 26 whole reactions that were checked against tabulated enthalpies (of metal halides, carbonyls and RuO₄), all four methods put the way from the gaseous precursor to the film too far uphill, by a mean 1.6 to 1.9 eV a molecule (47% to 57% of the mean size). Their spread doesn't show this error, and how it's shared among the steps is unknown.", "That check is of clean faces. Among spectators only two values were checked, water's binding among O on Ru and CO's barrier to burning among O on Rh (with 0.44 of a layer, against the measured 0.5), and the mean absolute error was 0.18 eV (20% of the mean size) in rev-vdW-DF2, 0.33 (37%) in r²SCAN+rVV10, 0.18 (21%) in optB88-vdW and 0.27 (30%) in RPBE. These are too few for a pass.", "A lower arrangement may exist. A fragment that is no step's reactant has seldom had such a start.", "Of 161 random states and tops on covered faces, a search twice as long from another seed found one lower by over 0.1 eV for 29 (18%), by 1.12 eV at most, and only a higher one for 25. It found one for 1 of the 2 that had none.", "In 14 random cases with no spin in the narrower cells, VASP's r²SCAN+rVV10 gave the saddles' heights over their two ends within 0.008 eV of this program's on average (1.0% of their mean size), and 0.04 eV at worst."], "outcome": "The top is a saddle that was converged on DFT's forces, with a negative curvature along its mode. DFT relaxations from its two sides gave the structures before and after it. Those could stop at 0.05 eV/Å, so either may be a shelf and no true minimum.", "top_above_the_reactants_eV": {"covered": {"rev-vdW-DF2": 1.8, "r²SCAN+rVV10": 1.86, "optB88-vdW": 1.83, "RPBE": 1.84, "range": "0.06 eV, 3% of their mean size (0.06 eV without RPBE)"}, "clean": {"rev-vdW-DF2": 0.94, "r²SCAN+rVV10": 1.05, "optB88-vdW": 0.96, "RPBE": 1.28}}, "top_above_the_free_molecule_eV": {"covered": {"rev-vdW-DF2": -1.1, "r²SCAN+rVV10": -1.61, "optB88-vdW": -0.94, "RPBE": -0.34, "range": "1.27 eV, 127% of their mean size (0.67 eV without RPBE)", "signs": "agree"}, "clean": {"rev-vdW-DF2": -2.09, "r²SCAN+rVV10": -2.51, "optB88-vdW": -2.0, "RPBE": -1.4}}, "top_above_the_products_eV": {"covered": {"rev-vdW-DF2": 0.49, "r²SCAN+rVV10": 0.49, "optB88-vdW": 0.46, "RPBE": 0.34, "range": "0.15 eV, 34% of their mean size (0.03 eV without RPBE)"}, "clean": {"rev-vdW-DF2": 0.17, "r²SCAN+rVV10": 0.23, "optB88-vdW": 0.14, "RPBE": 0.11}}, "reaction_energy_eV": {"covered": {"rev-vdW-DF2": 1.31, "r²SCAN+rVV10": 1.38, "optB88-vdW": 1.38, "RPBE": 1.5, "range": "0.19 eV, 14% of their mean size (0.07 eV without RPBE)", "signs": "agree"}, "clean": {"rev-vdW-DF2": 0.78, "r²SCAN+rVV10": 0.82, "optB88-vdW": 0.82, "RPBE": 1.17}}, "rise_of_the_top_from_the_clean_face_eV": {"rev-vdW-DF2": 0.99, "r²SCAN+rVV10": 0.9, "optB88-vdW": 1.06, "RPBE": 1.06, "range": "0.16 eV, 16% of their mean size (0.16 eV without RPBE)", "signs": "agree"}, "rates": {"about": "By transition-state theory, at kT/h over the highest in free energy of the top and the two sides, with no tunnelling, diffusion or count of equivalent paths. Where two fragments meet, a constant is per site, and is to be multiplied by both coverages. The adsorbate's atoms vibrate harmonically on a rigid slab, with imaginary modes and those under 50 cm⁻¹ raised to that, which understates the entropy of what is loosely bound. They leave out the layer's own vibrations and the entropy of its arrangements.", "°C": [200, 300, 400], "forward": {"rev-vdW-DF2_zero_point_change_to_the_top_eV": -0.01, "rev-vdW-DF2_prefactor_over_the_top_at_300_°C_per_s": "1.4e+12", "log10_rate_constant_per_s": {"rev-vdW-DF2": [-6.9, -3.6, -1.2], "r²SCAN+rVV10": [-7.6, -4.1, -1.7], "optB88-vdW": [-7.2, -3.8, -1.5], "RPBE": [-7.4, -4.0, -1.6], "range": [0.7, 0.5, 0.5], "range_without_RPBE": [0.7, 0.5, 0.5]}}, "backward": {"rev-vdW-DF2_zero_point_change_to_the_top_eV": 0.0, "rev-vdW-DF2_prefactor_over_the_top_at_300_°C_per_s": "1.9e+12", "log10_rate_constant_per_s": {"rev-vdW-DF2": [7.1, 8.0, 8.6], "r²SCAN+rVV10": [7.1, 8.0, 8.7], "optB88-vdW": [7.5, 8.3, 8.9], "RPBE": [8.7, 9.3, 9.7], "range": [1.6, 1.3, 1.1], "range_without_RPBE": [0.4, 0.3, 0.3]}}, "from_the_gas": {"about": "Of an ideal gas that is trapped at every collision, and then either leaves or takes this step, on 15 sites a nm². It assumes a free way to where the path begins, which may be a ready hole in the layer, so the real chance may be orders of magnitude lower.", "collisions_per_site_and_s_at_10_Pa": [10000.0, 9300.0, 8600.0], "log10_chance_per_collision_if_the_way_in_is_free": {"rev-vdW-DF2": [0.0, 0.0, 0.0], "r²SCAN+rVV10": [0.0, 0.0, 0.0], "optB88-vdW": [0.0, 0.0, 0.0], "RPBE": [-1.0, -1.5, -1.8], "range": [1.0, 1.5, 1.8], "range_without_RPBE": [0.0, 0.0, 0.0]}}}, "in_rev-vdW-DF2": {"apart": {"AlCl*": "Al to 2 Al and 2 Rh; Al to a spectator's Al", "Al*": "Al to 2 Al and 2 Rh; Al to a spectator's Cl; Al to a spectator's Al", "Cl*": "Cl to 1 Al and 1 Rh"}, "along_the_path": {"before": {"eV_against_the_top_on_the_structures_mesh": -1.4, "parting_Al1–Cl2_Å": 2.14, "bonded": "Al to 2 Al and 2 Rh; Al to a spectator's Cl; Al to a spectator's Al (×2)"}, "top": {"eV_against_the_top_on_the_structures_mesh": 0.0, "parting_Al1–Cl2_Å": 3.27, "bonded": "Al to 2 Al and 2 Rh; Cl to 1 Al and 1 Rh; Al to a spectator's Cl (×2); Al to a spectator's Al (×2)"}, "after": {"eV_against_the_top_on_the_structures_mesh": -0.01, "parting_Al1–Cl2_Å": 3.52, "bonded": "Al to 2 Al and 2 Rh; Cl to 1 Al and 1 Rh; Al to a spectator's Cl (×2); Al to a spectator's Al (×2)"}}, "at_the_top": {"bonds_to_the_slab_Å": {"Al1–Rh(s)": [2.47, 2.49], "Al1–Al(s)": [2.87, 3.05], "Cl2–Al(s)": [2.37], "Cl2–Rh(s)": [2.83]}, "bader_charge_e": 0.97, "bader_charges_e": {"Al1": 1.71, "Cl2": -0.74}, "work_function_eV": {"the_layer_alone": 5.34, "with_it": 4.86}, "wavenumbers_cm-1": "48i 85 166 205 252 297", "to_the_nearest_spectators_Å": ["Al1–Cl(l) 2.47", "Al1–Cl(l) 2.51", "Al1–Al(l) 2.88", "Al1–Al(l) 2.99"], "structure_Å": "Al1 0.00 0.00 1.85; Cl2 2.13 -2.46 2.15; Al(s) 1.99 -1.43 0.02; Al(s) -1.54 1.03 -0.34; Rh(s) 1.01 1.01 -0.17; Rh(s) -0.69 -1.40 -0.09; Rh(s) 2.80 -3.86 -0.22; Cl(l) -1.68 1.13 3.26; Cl(l) 1.57 0.88 3.59; Al(l) 1.95 2.12 1.75; Al(l) -1.43 -2.63 1.85"}}, "doubts": ["The barrier to getting through the layer from the gas has no estimate here, and may be what limits this step.", "Some of these results are doubtful; see the notes after them."], "notes_on_the_results": {"doubts": ["In rev-vdW-DF2 3 of 5 starts of Cl* didn't stay as they were. The lowest of those bonded to a spectator, or changed or pushed off one, 1.08 eV below the given state, which may be short-lived."]}, "run_times": ["a search for a fragment's layers with the learned potential PET-MAD (86 atoms): 1,918 s on 16 vCPUs (AMD EPYC).", "anneals by molecular dynamics, and relaxations with a learned potential, and not DFT (74 atoms): 117 s on one shared H100.", "relaxations with a learned potential, and not DFT (74 atoms): 1 s on one shared H100.", "rev-vdW-DF2 relaxation of a slab in our DFT code, 5 runs (74 atoms): 54 to 228 s each on 16 vCPUs (AMD EPYC, Intel Xeon).", "rev-vdW-DF2 single point on a slab in our DFT code, with a search for lower electronic states, 4 runs (74 to 76 atoms): 18 to 338 s each on 16 vCPUs (AMD EPYC, Intel Xeon).", "a search for a fragment's poses with the learned potential PET-MAD (66 atoms): 91 s on 16 vCPUs (AMD EPYC).", "a search for a step's saddles with the learned potential PET-MAD, 2 runs (66 to 76 atoms): 384 to 1,858 s each on 16 vCPUs (AMD EPYC).", "a search for a fragment's poses among spectators with the learned potential PET-MAD (76 atoms): 179 s on 16 vCPUs (Intel Xeon).", "rev-vdW-DF2 search for a saddle and its ends in our DFT code, with the learned potential PET-MAD choosing the steps (76 atoms): 338 s on 16 vCPUs (AMD EPYC).", "r²SCAN+rVV10 single point on a slab in our DFT code, with a search for lower electronic states, 2 runs (74 to 76 atoms): 96 to 216 s each on 16 vCPUs (AMD EPYC, Intel Xeon).", "optB88-vdW single point on a slab in our DFT code, with a search for lower electronic states, 2 runs (74 to 76 atoms): 28 to 42 s each on 16 vCPUs (AMD EPYC, Intel Xeon).", "RPBE single point on a slab in our DFT code, with a search for lower electronic states, 2 runs (74 to 76 atoms): 25 to 31 s each on 16 vCPUs (Intel Xeon).", "rev-vdW-DF2 force constants of an adsorbate by finite differences in our DFT code (76 atoms): 98 s on 16 vCPUs (AMD EPYC)."]}